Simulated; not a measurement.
{"formula": "Na3Pu2HfSe6", "space_group": "C2/m", "property": "relaxed structure and formation energy", "method": {"name": "r²SCAN+rVV10", "program": "dft", "known_error": "On compounds of Pa to Cm in our tests, with or without rVV10, it missed over 50 measured formation enthalpies by 0.07 to 0.08 eV per atom and 147 volumes by 2.2% on average."}, "notes": ["A learned potential took the relaxation's first steps, and DFT finished it. No distortion of lower symmetry was looked for, except any that an order of spins or orbitals brings, so the crystal may be unstable against one.", "The values with spin–orbit coupling rest on a further run, with no atom moved and the spins started along c. All the others leave it out. With Pa to Cm we haven't tested the coupling's effect on the formation energy against measurement, and it can differ much between functionals and between programs.", "The hull is built from a list of measured and predicted phases of these elements, in the same method. Most of those were relaxed by a learned potential and then loosely by DFT, which in a few left the potential's cell as it was.", "In our tests the cohesive energies of 22 transition metals missed by 0.4 eV per atom on average, and a compound carries its elements' errors in proportion.", "In our tests the cohesive energies of Th to Cm missed by up to 1 eV per atom.", "The density takes Pu's mass number as 244.", "The states at the Fermi level are averaged over about 0.1 eV.", "A label such as Na1 counts that element's sites, in the structure's order.", "Our list of phases has no other structure of this formula, so none was compared.", "A partly filled 5f shell has several states in r²SCAN, and a calculation can end in one that is up to 0.1 eV per atom above the lowest, with another gap and another ranking of the magnetic orders. In our tests, r²SCAN's volumes for metals with moments on plutonium ran from 6% too small to 10% too large.", "The moments on plutonium are the spins alone, without the orbital moment, which opposes the spin and is usually as large or larger. The real moments on plutonium, and their order, may be quite different, and in many such metals they vanish. With five 5f electrons plutonium's real moment is about 1 μB at most, and with six it is zero, so a larger spin here doesn't mean a larger real moment.", "Plutonium has no stable isotope, so this crystal is radioactive.", "DFT can miss strong correlation in the 5f bands of plutonium, so the real states at the Fermi level may be quite different.", "r²SCAN+rVV10 can give a metal moments that are too large, or that the real one lacks, and can choose the wrong order."], "caution": "Some of these results are doubtful; see the notes after them.", "structure": {"cell": {"a": 7.088, "b": 12.408, "c": 7.244, "beta": 109.41}, "sites": [["Na", "2a", 0, 0, 0], ["Na", "4g", 0, 0.3292, 0], ["Pu", "4h", 0, 0.1658, 0.5], ["Hf", "2d", 0, 0.5, 0.5], ["Se", "4i", 0.2671, 0, 0.732], ["Se", "8j", 0.2323, 0.3452, 0.7328]], "relaxed_in": "r²SCAN+rVV10", "before_relaxation": {"source": "a calculated one from the Alexandria database", "space_group": "C2/m", "cell": {"a": 7.115, "b": 12.332, "c": 7.376, "beta": 108.88}, "sites": [["Na", "2a", 0, 0, 0], ["Na", "4g", 0, 0.3308, 0], ["Pu", "4h", 0, 0.1665, 0.5], ["Hf", "2d", 0, 0.5, 0.5], ["Se", "4i", 0.2636, 0, 0.7264], ["Se", "8j", 0.2326, 0.3435, 0.7283]]}}, "values": {"formation_energy_eV_per_atom": -1.661, "energy_above_hull_meV_per_atom": 13, "cohesive_energy_eV_per_atom": 4.47, "band_gap_eV": 0.0, "states_at_fermi_level_per_eV_per_atom": 0.52, "unenhanced_sommerfeld_coefficient_mJ_per_K2_per_mol_of_atoms": 1.24, "density_g_per_cm3": 6.68, "volume_Å3_per_atom": 25.04, "magnetic_order": "ferromagnetic", "kind_of_order_is_decided_in_this_method": false, "net_moment_μB_per_formula_unit": 11.0, "formation_energy_with_spin_orbit_eV_per_atom": -1.64, "band_gap_with_spin_orbit_eV": 0.0, "states_at_fermi_level_with_spin_orbit_per_eV_per_atom": 0.52, "dimensions_of_bonding": 3, "is_polar": false, "nearest_neighbours_Å": {"Hf–Se": 2.72, "Pu–Se": 2.92, "Na–Se": 2.93}, "neighbours": {"Na1": "6 Se (4 at 2.93 and 2 at 3.13 Å) [NaSe₆ octahedron, angles 82 to 98°]", "Na2": "6 Se (2 at 2.94, 2 at 2.98 and 2 at 3.10 Å) [NaSe₆ octahedron, angles 80 to 96°]", "Pu": "6 Se (2 at 2.92, 2 at 2.93 and 2 at 2.94 Å) [PuSe₆ octahedron, angles 82 to 94°]", "Hf": "6 Se at 2.72 Å [HfSe₆ octahedron]", "Se1": "1 Hf at 2.72 Å, 2 Pu at 2.92 Å and 3 Na (2 at 2.98 and 1 at 3.13 Å)", "Se2": "1 Hf at 2.72 Å, 2 Pu at 2.93 and 2.94 Å and 3 Na (1 at 2.93, 1 at 2.94 and 1 at 3.10 Å)"}, "lowest_mixture_of_other_formulas": [{"formula": "Na2HfSe3", "space_group": "C2/m", "share_of_atoms": 0.5, "formation_energy_eV_per_atom": -1.529, "structure_is_by_analogy": true}, {"formula": "NaPu3Se4", "space_group": "Cmmm", "share_of_atoms": 0.333, "formation_energy_eV_per_atom": -1.846, "structure_is_by_analogy": true}, {"formula": "NaPuSe2", "space_group": "R-3m", "share_of_atoms": 0.167, "formation_energy_eV_per_atom": -1.763, "structure_is_by_analogy": true}], "energy_above_that_mixture_meV_per_atom": 13}, "notes_on_the_results": {"notes": ["Through its 6 Se, each Na shares edges with 6 Na, 4 Pu and 2 Hf, and corners with 4 Pu and 2 Hf. Through its 6 Se, Pu shares edges with 6 Na, 3 Pu and 3 Hf, and corners with 6 Na. Through its 6 Se, Hf shares edges with 6 Na and 6 Pu, and corners with 6 Na.", "The formation energy is relative to bcc Na, distorted δ-Pu (not its usual form, antiferromagnetic in r²SCAN+rVV10, unlike the real metal), hcp Hf and trigonal Se.", "The magnetic order is undecided, since the lowest states are too close to rank with confidence."]}, "run_times": {"relaxation_and_ground_state": ["The learned potential PET-OMat, first guess at the structure, which DFT may not use (12 atoms): 12 s on 4 vCPUs (AMD EPYC).", "r²SCAN+rVV10 single point (12 atoms, 36 k-points, spin-polarised): 2.8 min on 4 vCPUs (Intel Xeon).", "r²SCAN+rVV10 single point, 18 runs (spin-polarised): from 53 s (12 atoms, 192 k-points, light settings) to 11 min (12 atoms, 288 k-points) on 16 vCPUs, summing to 53 min.", "r²SCAN+rVV10 single point, 2 runs (spin-polarised): 7.4 min (24 atoms, 160 k-points) and 21 min (48 atoms, 80 k-points) on 32 vCPUs (AMD EPYC).", "r²SCAN+rVV10 relaxation, 2 runs (spin-polarised, 6 steps): 6.5 min (12 atoms, 135 k-points) and 49 min (48 atoms, 32 k-points) on 16 vCPUs (Intel Xeon).", "r²SCAN+rVV10 single point with band energies, 2 runs (12 atoms, 320 k-points, spin-polarised): 4.0 min (bands at 28 k-points) and 5.1 min (bands at 227 k-points) on 16 vCPUs (Intel Xeon).", "r²SCAN+rVV10 single point with density of states (12 atoms, 4×4×4 k-mesh, 8×8×8 k-mesh for the density of states, spin-polarised): 75 s on 16 vCPUs (Intel Xeon).", "r²SCAN+rVV10+SOC single point with density of states (12 atoms, 4×4×4 k-mesh, 8×8×8 k-mesh for the density of states): 10 min on 16 vCPUs (Intel Xeon).", "Together these used 50 vCPU-hours."]}}